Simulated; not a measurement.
{"material": "WGe₂ on InGaP₂(001)", "family": "semiconductors under one contact", "design": {"semiconductor": "InGaP2", "face": "(001)", "contact": "WGe2"}, "name": "WGe₂ on InGaP₂(001)", "semiconductor": "InGaP2", "semiconductor_face": "(001)", "contact": "WGe2", "contact_structure": "MoSi₂ type", "contact_space_group": "I4/mmm", "spin": "none, so any magnetic order is left out", "terminating_element": null, "segregated_element": null, "method": "Periodic cells of alternating semiconductor and contact, each with two interfaces and its own orientation of the contact, which takes the strain. The learned potential PET-MAD chose each cell's endings and arrangement. Our DFT code then relaxed all but the semiconductor's middle in r²SCAN (PAW, 480 eV). A barrier joins r²SCAN's Fermi level to the bulk's HSE06 band edges through the electrostatic potential in that middle, with spin–orbit coupling in the valence edge. It and the interface energy are means of the cell's two interfaces. The interface energy is against the bulk semiconductor and the strained contact, whose strain energy is the learned potential's, at the chemical potentials given, which are in the middle of any range that is left free, and against the pure element for any added atoms. That with no reservoir has each cell at the potentials that favour it least, of those that the two crystals allow with the difference between the two mixed elements held as given. A relaxation has settled once its forces are under 0.12 eV/Å and the next step promises under 0.03 eV, or once they are under 0.35 eV/Å and two steps have gained under 0.03 eV.", "check_against_measurements": {"summary": "The calculated electron barriers were compared with 84 published values, for cleanly laid metals and a few silicides on 16 semiconductors, and their difference between two semiconductors under one contact was 0.42 eV off (root mean square), or 0.38 eV without two partly finished cases. Diamond, SiC, GaN and ZnO were then set aside, as their barriers had been 0.6 to 1.2 eV off in separate checks of changing the contact, and on the other eleven it was 0.30 eV off, against 0.58 eV for predicting none, with barriers that were 0.16 eV too low on average, and nearly 0.4 eV on ZnS, ZnTe and CdTe. The difference between two contacts on one III–V crystal was worse than predicting none, and so was that between two nitrides or other such compounds on Si or Ge. On Ge, counting a later comparison, six of the seven contacts that were calculated under 0.35 eV measure 0.49 to 0.60. The ordered alloys, InAs, GaSb, AlSb, AlP, BP, BAs, BeTe, CdSe, the polar faces of CdS, compound contacts on any of these but Si and Ge, hole barriers, interface energies and the effect of changing the face are unchecked.", "properties": {"electron barrier": {"bar": "missed, with an error in a change of 0.42 eV, against a bar of 0.40 and 1.50 for predicting no change, once two partly finished cases are counted", "least_change_taken_as_resolved": "0.45 eV"}}, "failed": {"a barrier's change between two contacts on one III–V crystal": "an error in a change of 0.22 eV, against a bar of 0.40 and 0.17 for predicting no change", "a barrier's change between two nitrides or other such compounds on Si or Ge": "an error in a change of 0.36 eV, against a bar of 0.40 and 0.26 for predicting no change"}}, "notes": ["every interface is clean and at 0 K; the search lets the outer 3 to 4 Å of each crystal mix, which for a reactive metal can take up most or all of the contact, as that may be only 11 Å thick", "the search is short and can miss the lowest arrangement, and the barriers have no image lowering or band bending", "the k-mesh is shifted to leave out the zone's centre, so states at a band's very edge aren't sampled; a negative barrier means that the Fermi level lies in the band, and its size is rough", "VASP supplied the band edges' small steps from the k-mesh to the true extrema, and the spin–orbit shift", "the two mixed elements' chemical potentials differ as the energies of formation of InP and GaP do, or as nearly as the contact allows", "InGaP₂ is an ordered crystal, which stands for the alloy with equal parts"], "caution": "Some of these results are doubtful; see the notes after them.", "electron_barrier_eV": 0.85, "hole_barrier_eV": 0.88, "hse06_band_gap_eV": 1.73, "interface_energy_J_per_m2": 1.23, "interface_energy_with_no_reservoir_J_per_m2": 1.25, "values_are": "means over the cells", "cells_without_a_result": 0, "barrier_standard_error_eV": 0.1, "barrier_standard_error_is": "from the 0.14 eV by which such a contact's cells usually scatter", "chemical_potentials_against_the_elements_eV": {"In": -0.35, "Ga": -0.64, "P": -0.35, "W": 0.13, "Ge": 0.13}, "cells": [{"contact_face": "(110)", "contact_strains_percent": [1.8, -1.8], "area_angstrom2": 96.1, "formula": "Ga24Ge60In24P48W30", "electron_barrier_eV": 0.89, "hole_barrier_eV": 0.84, "interface_energy_J_per_m2": 1.21, "k_mesh": [4, 2, 1], "largest_force_eV_per_angstrom": 0.158, "relaxation_settled": true, "thickest_mixed_layer_angstrom": 0.0, "contact_atoms": 90, "contact_atoms_over_3.6_angstrom_from_the_semiconductors": 60, "structure_from_the_learned_potential": {"lattice_angstrom": [[-8.004, 0.0, 0.0], [-4.002, -12.006, 0.0], [-1.684, 3.912, 37.822]], "species": ["Ge", "Ge", "Ge", "Ge", "Ge", "Ge", "Ge", "Ge", "Ge", "Ge", "W", "W", "W", "W", "W", "W", "W", "W", "W", "Ge", "Ge", "W", "Ge", "Ge", "Ge", "Ge", "Ge", "Ge", "Ge", "Ge", "In", "In", "In", "In", "In", "In", "P", "P", "P", "P", "P", "P", "Ga", "Ga", "Ga", "Ga", "Ga", "Ga", "P", "P", "P", "P", "P", "P", "In", "In", "In", "In", "In", "In", "P", "P", "P", "P", "P", "P", "Ga", "Ga", "Ga", "Ga", "Ga", "Ga", "P", "P", "P", "P", "P", "P", "In", "In", "In", "In", "In", "In", "P", "P", "P", "P", "P", "P", "Ga", "Ga", "Ga", "Ga", "Ga", "Ga", "P", "P", "P", "P", "P", "P", "In", "In", "In", "In", "In", "In", "P", "P", "P", "P", "P", "P", "Ga", "Ga", "Ga", "Ga", "Ga", "Ga", "P", "P", "P", "P", "P", "P", "Ge", "Ge", "Ge", "W", "Ge", "Ge", "Ge", "Ge", "W", "W", "Ge", "Ge", "Ge", "W", "W", "W", "W", "W", "Ge", "W", "W", "Ge", "Ge", "Ge", "Ge", "Ge", "Ge", "Ge", "Ge", "Ge", "Ge", "Ge", "Ge", "Ge", "Ge", "Ge", "Ge", "Ge", "Ge", "Ge", "W", "W", "W", "W", "W", "Ge", "Ge", "Ge", "Ge", "Ge", "Ge", "Ge", "Ge", "Ge", "Ge", "W", "W", "W", "W", "W"], "cartesian_positions_angstrom": [[-5.336, -4.407, -14.778], [-6.652, -11.601, -14.778], [-9.337, -11.626, -14.775], [-2.651, -4.382, -14.775], [-5.328, -9.208, -14.751], [-6.66, -6.799, -14.75], [-6.659, -1.991, -14.745], [-1.328, -2.011, -14.745], [-10.654, -9.178, -14.701], [-9.339, -6.829, -14.703], [-3.988, -11.602, -14.812], [-8.003, -4.4, -14.812], [-3.994, -1.999, -14.813], [-8.013, -9.195, -14.78], [-3.978, -6.808, -14.78], [-5.995, -10.411, -12.579], [-5.998, -5.594, -12.58], [-1.993, -3.195, -12.541], [-5.997, -0.805, -12.542], [-8.615, -10.435, -12.415], [-3.378, -5.576, -12.41], [-10.0, -8.0, -12.377], [-11.384, -10.482, -12.377], [-8.611, -5.531, -12.387], [-4.645, -3.181, -12.389], [-3.344, -0.825, -12.375], [-0.638, -0.759, -12.355], [-7.35, -3.247, -12.343], [-4.65, -7.971, -12.333], [-7.34, -8.043, -12.32], [-9.99, -9.52, -9.899], [-10.016, -6.466, -9.898], [-6.018, -10.164, -9.901], [-5.99, -5.845, -9.901], [-2.022, -2.492, -9.904], [-5.992, -1.511, -9.905], [-8.008, -1.996, -8.383], [-4.0, -9.984, -8.358], [-8.004, -6.015, -8.354], [-4.004, -1.996, -8.353], [-8.008, -10.004, -8.332], [-3.998, -5.994, -8.331], [-7.986, -8.0, -7.007], [-7.997, -3.988, -7.04], [-4.015, -7.999, -7.008], [-4.004, -3.983, -7.014], [-7.998, -12.014, -7.014], [-0.003, -0.002, -7.041], [-10.002, -8.005, -5.718], [-1.993, -3.996, -5.724], [-6.0, -8.005, -5.703], [-6.005, -4.01, -5.72], [-10.008, -12.013, -5.724], [-5.996, -11.998, -5.721], [-10.005, -10.005, -4.164], [-2.001, -6.003, -4.164], [-6.003, -10.005, -4.164], [-6.003, -6.003, -4.164], [-6.003, -2.001, -4.164], [-2.001, -2.001, -4.164], [-8.004, -10.005, -2.616], [-8.004, -6.003, -2.616], [-4.002, -10.005, -2.616], [-4.002, -6.003, -2.616], [-4.002, -2.001, -2.616], [-8.004, -2.001, -2.616], [-8.004, -8.004, -1.308], [-8.004, -4.002, -1.308], [-4.002, -8.004, -1.308], [-4.002, -4.002, -1.308], [-8.004, -12.006, -1.308], [0.0, 0.0, -1.308], [-10.005, -8.004, 0.0], [-2.001, -4.002, 0.0], [-6.003, -8.004, 0.0], [-6.003, -4.002, 0.0], [-10.005, -12.006, 0.0], [-6.003, -12.006, 0.0], [-10.005, -10.005, 1.549], [-2.001, -6.003, 1.549], [-6.003, -10.005, 1.549], [-6.003, -6.003, 1.549], [-6.003, -2.001, 1.549], [-2.001, -2.001, 1.549], [-8.004, -10.005, 3.098], [-8.004, -6.003, 3.098], [-4.002, -10.005, 3.098], [-4.002, -6.003, 3.098], [-4.002, -2.001, 3.098], [-8.004, -2.001, 3.098], [-8.004, -8.004, 4.406], [-8.004, -4.002, 4.406], [-4.002, -8.004, 4.406], [-4.002, -4.002, 4.406], [-8.004, -12.006, 4.406], [0.0, 0.0, 4.406], [-9.994, -7.977, 5.7], [-2.002, -3.984, 5.759], [-6.011, -7.948, 5.672], [-6.008, -4.016, 5.768], [-9.996, -12.056, 5.709], [-6.01, -12.07, 5.674], [-5.973, -10.008, 7.078], [-9.934, -10.014, 7.176], [-9.988, -6.001, 7.301], [-6.048, -6.027, 7.34], [-6.018, -2.011, 7.341], [-2.051, -1.982, 7.348], [-3.997, -10.015, 8.594], [-7.897, -10.016, 8.659], [-3.997, -6.123, 8.85], [-8.039, -1.894, 8.909], [-4.042, -2.034, 8.967], [-8.045, -6.002, 8.957], [-3.997, -8.198, 10.07], [-4.063, -11.797, 10.118], [-7.944, -11.9, 10.122], [-7.897, -8.137, 10.123], [-4.12, -4.179, 10.221], [-8.127, -3.883, 10.237], [-9.967, -11.11, 11.285], [-9.934, -8.933, 11.295], [-5.902, -8.101, 11.424], [-6.001, -11.816, 11.48], [-6.114, -3.826, 11.509], [-2.126, -4.307, 11.544], [-3.029, -2.729, 13.18], [-6.995, -5.367, 13.2], [-7.062, -10.081, 13.492], [-9.701, -10.073, 13.587], [-7.087, -0.587, 13.57], [-3.071, -7.61, 13.622], [-4.331, -10.057, 13.69], [-8.352, -7.573, 13.727], [-5.702, -7.702, 13.733], [-5.682, -2.856, 13.741], [-8.362, -2.857, 13.742], [-4.39, -0.474, 13.761], [-4.326, -5.21, 13.77], [-9.661, -5.297, 13.756], [-1.701, -0.454, 13.759], [-3.667, -8.888, 16.04], [-3.682, -4.082, 16.076], [-7.698, -11.287, 16.05], [-6.361, -4.09, 15.935], [-7.676, -1.682, 16.069], [-7.683, -6.515, 16.1], [-10.349, -11.275, 15.967], [-9.024, -4.139, 15.997], [-6.342, -8.887, 15.992], [-2.345, -1.707, 15.99], [-9.021, -8.924, 16.001], [-5.03, -11.323, 16.018], [-2.341, -6.474, 16.032], [-5.042, -6.504, 16.031], [-5.015, -1.729, 16.05], [-4.33, -10.056, 18.354], [-8.33, -7.654, 18.36], [-4.333, -5.244, 18.362], [-8.332, -2.858, 18.361], [-4.329, -0.447, 18.359], [-3.021, -7.721, 18.371], [-7.02, -5.308, 18.37], [-3.018, -2.917, 18.382], [-7.022, -0.514, 18.366], [-7.024, -10.118, 18.362], [-9.682, -5.281, 18.382], [-5.682, -2.884, 18.377], [-1.679, -0.484, 18.371], [-9.683, -10.088, 18.363], [-5.669, -7.693, 18.377], [-10.335, -11.259, 20.703], [-6.329, -8.861, 20.709], [-2.332, -6.452, 20.718], [-6.33, -4.058, 20.722], [-2.332, -1.661, 20.72], [-9.022, -8.924, 20.701], [-5.019, -6.516, 20.718], [-9.025, -4.118, 20.722], [-5.022, -1.725, 20.713], [-5.024, -11.323, 20.706], [-7.682, -6.485, 20.709], [-3.679, -4.088, 20.719], [-7.678, -1.69, 20.711], [-7.681, -11.288, 20.703], [-3.676, -8.895, 20.705]]}, "structure_relaxed_in_r2scan": {"lattice_angstrom": [[-8.004, 0.0, 0.0], [-4.002, -12.006, 0.0], [-1.683, 3.977, 37.844]], "species": ["Ge", "Ge", "Ge", "Ge", "Ge", "Ge", "Ge", "Ge", "Ge", "Ge", "W", "W", "W", "W", "W", "W", "W", "W", "W", "Ge", "Ge", "W", "Ge", "Ge", "Ge", "Ge", "Ge", "Ge", "Ge", "Ge", "In", "In", "In", "In", "In", "In", "P", "P", "P", "P", "P", "P", "Ga", "Ga", "Ga", "Ga", "Ga", "Ga", "P", "P", "P", "P", "P", "P", "In", "In", "In", "In", "In", "In", "P", "P", "P", "P", "P", "P", "Ga", "Ga", "Ga", "Ga", "Ga", "Ga", "P", "P", "P", "P", "P", "P", "In", "In", "In", "In", "In", "In", "P", "P", "P", "P", "P", "P", "Ga", "Ga", "Ga", "Ga", "Ga", "Ga", "P", "P", "P", "P", "P", "P", "In", "In", "In", "In", "In", "In", "P", "P", "P", "P", "P", "P", "Ga", "Ga", "Ga", "Ga", "Ga", "Ga", "P", "P", "P", "P", "P", "P", "Ge", "Ge", "Ge", "W", "Ge", "Ge", "Ge", "Ge", "W", "W", "Ge", "Ge", "Ge", "W", "W", "W", "W", "W", "Ge", "W", "W", "Ge", "Ge", "Ge", "Ge", "Ge", "Ge", "Ge", "Ge", "Ge", "Ge", "Ge", "Ge", "Ge", "Ge", "Ge", "Ge", "Ge", "Ge", "Ge", "W", "W", "W", "W", "W", "Ge", "Ge", "Ge", "Ge", "Ge", "Ge", "Ge", "Ge", "Ge", "Ge", "W", "W", "W", "W", "W"], "cartesian_positions_angstrom": [[-5.337, -4.398, -14.778], [-6.678, -11.607, -14.775], [-9.346, -11.616, -14.765], [-2.669, -4.39, -14.761], [-5.34, -9.195, -14.757], [-6.675, -6.809, -14.752], [-6.675, -1.996, -14.727], [-1.337, -2.004, -14.726], [-10.67, -9.183, -14.683], [-9.347, -6.819, -14.682], [-4.001, -11.607, -14.843], [-8.015, -4.394, -14.845], [-4.007, -2.0, -14.843], [-8.028, -9.191, -14.822], [-3.986, -6.814, -14.824], [-5.999, -10.42, -12.609], [-6.011, -5.584, -12.609], [-2.002, -3.225, -12.534], [-6.005, -0.774, -12.536], [-8.595, -10.418, -12.38], [-3.416, -5.586, -12.375], [-10.006, -8.002, -12.37], [-11.41, -10.481, -12.354], [-8.606, -5.525, -12.355], [-4.643, -3.169, -12.341], [-3.367, -0.831, -12.336], [-0.64, -0.74, -12.314], [-7.37, -3.261, -12.311], [-4.655, -7.956, -12.296], [-7.354, -8.051, -12.292], [-9.994, -9.581, -9.932], [-10.016, -6.425, -9.93], [-6.017, -10.198, -9.92], [-5.989, -5.812, -9.92], [-2.026, -2.533, -9.897], [-5.979, -1.471, -9.899], [-8.004, -2.002, -8.381], [-3.993, -10.003, -8.357], [-8.012, -6.006, -8.356], [-4.003, -2.001, -8.339], [-8.018, -10.014, -8.338], [-3.989, -5.994, -8.337], [-7.991, -8.005, -7.025], [-7.997, -3.991, -7.039], [-4.014, -8.005, -7.025], [-4.007, -3.992, -7.015], [-8.0, -12.016, -7.015], [-0.007, -0.011, -7.039], [-10.005, -8.004, -5.72], [-1.996, -3.997, -5.719], [-6.003, -8.004, -5.71], [-6.007, -4.009, -5.714], [-10.011, -12.012, -5.72], [-6.0, -12.0, -5.714], [-10.005, -10.005, -4.164], [-2.001, -6.003, -4.164], [-6.003, -10.005, -4.164], [-6.003, -6.003, -4.164], [-6.003, -2.001, -4.164], [-2.001, -2.001, -4.164], [-8.004, -10.005, -2.616], [-8.004, -6.003, -2.616], [-4.002, -10.005, -2.616], [-4.002, -6.003, -2.616], [-4.002, -2.001, -2.616], [-8.004, -2.001, -2.616], [-8.004, -8.004, -1.308], [-8.004, -4.002, -1.308], [-4.002, -8.004, -1.308], [-4.002, -4.002, -1.308], [-8.004, -12.006, -1.308], [0.0, 0.0, -1.308], [-10.005, -8.004, 0.0], [-2.001, -4.002, 0.0], [-6.003, -8.004, 0.0], [-6.003, -4.002, 0.0], [-10.005, -12.006, 0.0], [-6.003, -12.006, 0.0], [-10.005, -10.005, 1.549], [-2.001, -6.003, 1.549], [-6.003, -10.005, 1.549], [-6.003, -6.003, 1.549], [-6.003, -2.001, 1.549], [-2.001, -2.001, 1.549], [-8.004, -10.005, 3.098], [-8.004, -6.003, 3.098], [-4.002, -10.005, 3.098], [-4.002, -6.003, 3.098], [-4.002, -2.001, 3.098], [-8.004, -2.001, 3.098], [-8.004, -8.004, 4.406], [-8.004, -4.002, 4.406], [-4.002, -8.004, 4.406], [-4.002, -4.002, 4.406], [-8.004, -12.006, 4.406], [0.0, 0.0, 4.406], [-9.994, -7.955, 5.699], [-2.0, -4.009, 5.775], [-6.009, -7.944, 5.682], [-6.005, -4.002, 5.777], [-9.995, -12.062, 5.702], [-6.009, -12.058, 5.681], [-5.961, -10.001, 7.096], [-9.925, -10.008, 7.135], [-9.979, -6.018, 7.355], [-6.055, -6.02, 7.346], [-5.99, -1.995, 7.362], [-2.05, -1.983, 7.333], [-3.956, -10.01, 8.58], [-7.918, -9.998, 8.637], [-4.022, -6.133, 8.877], [-8.041, -1.884, 8.887], [-4.007, -2.007, 8.983], [-8.015, -6.0, 9.001], [-3.976, -8.213, 10.081], [-4.011, -11.805, 10.089], [-7.895, -11.857, 10.11], [-7.868, -8.154, 10.136], [-4.124, -4.167, 10.206], [-8.126, -3.843, 10.237], [-9.928, -11.102, 11.285], [-9.913, -8.918, 11.316], [-5.887, -8.552, 11.45], [-5.935, -11.469, 11.446], [-6.11, -3.766, 11.489], [-2.139, -4.24, 11.536], [-3.02, -2.549, 12.984], [-6.932, -5.38, 13.026], [-7.1, -10.029, 13.628], [-9.721, -10.052, 13.601], [-7.1, -0.556, 13.531], [-3.115, -7.507, 13.599], [-4.32, -9.994, 13.691], [-8.341, -7.482, 13.682], [-5.72, -7.692, 13.739], [-5.639, -2.794, 13.764], [-8.317, -2.826, 13.729], [-4.387, -0.382, 13.739], [-4.249, -5.016, 13.764], [-9.628, -5.242, 13.769], [-1.701, -0.381, 13.736], [-3.669, -8.848, 16.032], [-3.677, -4.051, 16.139], [-7.71, -11.233, 16.075], [-6.353, -4.037, 15.922], [-7.686, -1.63, 16.062], [-7.69, -6.462, 16.092], [-10.366, -11.234, 15.957], [-9.027, -4.063, 15.982], [-6.346, -8.829, 15.998], [-2.352, -1.652, 15.961], [-9.039, -8.861, 15.964], [-5.049, -11.27, 15.999], [-2.346, -6.418, 16.022], [-5.038, -6.438, 15.985], [-5.003, -1.666, 16.028], [-4.34, -9.997, 18.352], [-8.344, -7.6, 18.345], [-4.345, -5.197, 18.37], [-8.342, -2.8, 18.354], [-4.338, -0.397, 18.366], [-3.035, -7.659, 18.372], [-7.028, -5.251, 18.366], [-3.028, -2.849, 18.404], [-7.036, -0.454, 18.365], [-7.038, -10.061, 18.375], [-9.683, -5.225, 18.394], [-5.696, -2.825, 18.383], [-1.686, -0.42, 18.381], [-9.695, -10.027, 18.381], [-5.679, -7.631, 18.372], [-10.346, -11.196, 20.707], [-6.343, -8.794, 20.719], [-2.342, -6.394, 20.73], [-6.339, -3.992, 20.723], [-2.338, -1.597, 20.74], [-9.038, -8.858, 20.706], [-5.034, -6.447, 20.736], [-9.038, -4.05, 20.72], [-5.032, -1.653, 20.725], [-5.036, -11.257, 20.711], [-7.697, -6.423, 20.698], [-3.688, -4.026, 20.702], [-7.682, -1.629, 20.708], [-7.693, -11.225, 20.694], [-3.69, -8.83, 20.693]]}}, {"contact_face": "(110)", "contact_strains_percent": [2.2, -2.2], "area_angstrom2": 96.1, "formula": "Ga24Ge59In24P49W30", "electron_barrier_eV": 0.81, "hole_barrier_eV": 0.93, "interface_energy_J_per_m2": 1.25, "rough_electron_barriers_at_the_semiconductors_upper_and_lower_faces_from_the_field_in_its_middle_eV": [0.74, 0.88], "k_mesh": [4, 2, 1], "largest_force_eV_per_angstrom": 0.092, "relaxation_settled": true, "thickest_mixed_layer_angstrom": 0.2, "contact_atoms": 89, "contact_atoms_over_3.6_angstrom_from_the_semiconductors": 56, "structure_from_the_learned_potential": {"lattice_angstrom": [[-8.004, 0.0, 0.0], [-4.002, -12.006, 0.0], [-3.796, -0.41, 37.723]], "species": ["Ge", "Ge", "Ge", "Ge", "Ge", "Ge", "Ge", "Ge", "Ge", "Ge", "W", "W", "W", "W", "W", "W", "W", "W", "W", "P", "W", "Ge", "Ge", "Ge", "Ge", "Ge", "Ge", "Ge", "Ge", "Ge", "In", "In", "In", "In", "In", "In", "P", "P", "P", "P", "P", "P", "Ga", "Ga", "Ga", "Ga", "Ga", "Ga", "P", "P", "P", "P", "P", "P", "In", "In", "In", "In", "In", "In", "P", "P", "P", "P", "P", "P", "Ga", "Ga", "Ga", "Ga", "Ga", "Ga", "P", "P", "P", "P", "P", "P", "In", "In", "In", "In", "In", "In", "P", "P", "P", "P", "P", "P", "Ga", "Ga", "Ga", "Ga", "Ga", "Ga", "P", "P", "P", "P", "P", "P", "In", "In", "In", "In", "In", "In", "P", "P", "P", "P", "P", "P", "Ga", "Ga", "Ga", "Ga", "Ga", "Ga", "P", "P", "P", "P", "P", "P", "Ge", "Ge", "W", "Ge", "Ge", "Ge", "Ge", "Ge", "Ge", "Ge", "Ge", "W", "W", "W", "W", "W", "W", "W", "W", "W", "Ge", "Ge", "Ge", "Ge", "Ge", "Ge", "Ge", "Ge", "Ge", "Ge", "Ge", "Ge", "Ge", "Ge", "Ge", "Ge", "Ge", "Ge", "Ge", "Ge", "W", "W", "W", "W", "W", "Ge", "Ge", "Ge", "Ge", "Ge", "Ge", "Ge", "Ge", "Ge", "Ge", "W", "W", "W", "W", "W"], "cartesian_positions_angstrom": [[-7.362, -10.391, -14.774], [-4.7, -0.814, -14.785], [-7.35, -5.61, -14.766], [-3.363, -3.217, -14.766], [-4.699, -5.616, -14.766], [-4.7, -10.415, -14.763], [-8.704, -3.189, -14.756], [-7.343, -0.814, -14.73], [-3.336, -8.011, -14.681], [-8.714, -8.003, -14.679], [-6.023, -3.199, -14.805], [-2.037, -0.808, -14.782], [-10.023, -10.403, -14.759], [-6.023, -8.02, -14.757], [-2.02, -5.604, -14.749], [-6.037, -10.509, -12.561], [-6.02, -5.595, -12.554], [-5.939, -0.814, -12.533], [-2.04, -3.101, -12.54], [-3.262, -0.798, -12.544], [-10.022, -8.014, -12.373], [-8.682, -5.538, -12.386], [-11.352, -10.461, -12.403], [-3.352, -5.539, -12.392], [-7.319, -3.21, -12.385], [-8.682, -10.466, -12.357], [-4.719, -8.013, -12.319], [-7.321, -8.021, -12.323], [-4.718, -3.231, -12.313], [-0.658, -0.79, -12.285], [-10.008, -6.479, -9.895], [-6.014, -10.152, -9.896], [-10.015, -9.534, -9.887], [-5.986, -1.527, -9.9], [-2.011, -2.461, -9.893], [-6.013, -5.86, -9.883], [-7.999, -1.997, -8.376], [-4.007, -9.991, -8.348], [-8.015, -9.986, -8.34], [-3.999, -1.992, -8.352], [-8.02, -6.01, -8.339], [-3.997, -6.008, -8.346], [-7.99, -7.997, -7.0], [-7.995, -3.987, -7.03], [-4.019, -7.999, -7.006], [-4.0, -3.992, -7.026], [-7.998, -12.002, -7.022], [-0.003, -0.004, -7.034], [-10.008, -8.005, -5.717], [-1.995, -3.996, -5.725], [-6.003, -8.004, -5.703], [-5.998, -4.01, -5.723], [-10.005, -12.011, -5.725], [-5.998, -11.999, -5.722], [-10.005, -10.005, -4.164], [-2.001, -6.003, -4.164], [-6.003, -10.005, -4.164], [-6.003, -6.003, -4.164], [-6.003, -2.001, -4.164], [-2.001, -2.001, -4.164], [-8.004, -10.005, -2.616], [-8.004, -6.003, -2.616], [-4.002, -10.005, -2.616], [-4.002, -6.003, -2.616], [-4.002, -2.001, -2.616], [-8.004, -2.001, -2.616], [-8.004, -8.004, -1.308], [-8.004, -4.002, -1.308], [-4.002, -8.004, -1.308], [-4.002, -4.002, -1.308], [-8.004, -12.006, -1.308], [0.0, 0.0, -1.308], [-10.005, -8.004, 0.0], [-2.001, -4.002, 0.0], [-6.003, -8.004, 0.0], [-6.003, -4.002, 0.0], [-10.005, -12.006, 0.0], [-6.003, -12.006, 0.0], [-10.005, -10.005, 1.549], [-2.001, -6.003, 1.549], [-6.003, -10.005, 1.549], [-6.003, -6.003, 1.549], [-6.003, -2.001, 1.549], [-2.001, -2.001, 1.549], [-8.004, -10.005, 3.098], [-8.004, -6.003, 3.098], [-4.002, -10.005, 3.098], [-4.002, -6.003, 3.098], [-4.002, -2.001, 3.098], [-8.004, -2.001, 3.098], [-8.004, -8.004, 4.406], [-8.004, -4.002, 4.406], [-4.002, -8.004, 4.406], [-4.002, -4.002, 4.406], [-8.004, -12.006, 4.406], [0.0, 0.0, 4.406], [-10.013, -8.02, 5.715], [-2.009, -3.997, 5.715], [-5.994, -8.042, 5.697], [-5.994, -3.974, 5.697], [-10.006, -11.986, 5.729], [-6.003, -12.041, 5.728], [-5.949, -6.008, 7.173], [-10.004, -6.008, 7.238], [-5.994, -1.982, 7.27], [-5.991, -10.035, 7.267], [-2.037, -2.025, 7.312], [-10.042, -9.992, 7.311], [-7.94, -6.017, 8.7], [-4.008, -6.014, 8.788], [-7.993, -9.942, 8.819], [-7.995, -2.085, 8.824], [-4.043, -1.953, 8.898], [-4.043, -10.073, 8.898], [-7.931, -7.914, 10.091], [-7.933, -4.119, 10.089], [-3.96, -8.007, 10.131], [-3.959, -4.022, 10.128], [-8.105, -11.878, 10.184], [-0.103, -0.149, 10.189], [-9.918, -8.031, 11.337], [-1.915, -4.012, 11.335], [-6.121, -11.904, 11.51], [-6.116, -0.126, 11.508], [-5.946, -7.684, 11.575], [-5.945, -4.36, 11.573], [-3.125, -1.306, 13.278], [-11.128, -10.722, 13.278], [-5.812, -6.018, 13.481], [-3.157, -6.016, 13.495], [-7.196, -8.524, 13.526], [-8.481, -6.016, 13.519], [-7.194, -3.503, 13.514], [-4.488, -8.459, 13.609], [-4.491, -3.568, 13.595], [-8.484, -10.834, 13.659], [-0.481, -1.198, 13.656], [-9.828, -8.374, 13.639], [-1.823, -3.65, 13.634], [-5.795, -1.208, 13.679], [-5.791, -10.809, 13.678], [-9.816, -10.821, 15.939], [-1.812, -1.204, 15.934], [-5.827, -8.41, 15.923], [-5.827, -3.614, 15.912], [-9.82, -6.013, 15.941], [-7.113, -6.015, 15.827], [-4.516, -6.014, 15.848], [-4.458, -1.204, 15.894], [-4.458, -10.821, 15.897], [-7.108, -1.202, 15.923], [-7.106, -10.825, 15.925], [-3.129, -8.416, 15.937], [-3.13, -3.611, 15.924], [-8.5, -8.401, 15.94], [-8.499, -3.627, 15.929], [-11.129, -10.815, 18.272], [-3.126, -1.214, 18.265], [-7.125, -3.616, 18.259], [-3.13, -6.016, 18.252], [-7.125, -8.414, 18.278], [-8.514, -10.815, 18.254], [-0.511, -1.212, 18.251], [-4.515, -3.615, 18.254], [-8.51, -6.016, 18.248], [-4.516, -8.415, 18.271], [-5.814, -10.81, 18.263], [-5.814, -1.216, 18.259], [-1.819, -3.613, 18.265], [-5.819, -6.012, 18.248], [-9.822, -8.417, 18.28], [-7.122, -1.214, 20.607], [-3.127, -3.618, 20.612], [-7.124, -6.02, 20.61], [-3.129, -8.414, 20.635], [-7.123, -10.816, 20.62], [-4.501, -1.212, 20.606], [-8.512, -3.617, 20.604], [-4.515, -6.017, 20.612], [-8.509, -8.418, 20.638], [-4.513, -10.816, 20.618], [-1.818, -1.208, 20.602], [-5.817, -3.614, 20.612], [-9.819, -6.018, 20.61], [-5.817, -8.414, 20.637], [-9.817, -10.821, 20.618]]}, "structure_relaxed_in_r2scan": {"lattice_angstrom": [[-8.004, 0.0, 0.0], [-4.002, -12.006, 0.0], [-3.772, -0.406, 37.71]], "species": ["Ge", "Ge", "Ge", "Ge", "Ge", "Ge", "Ge", "Ge", "Ge", "Ge", "W", "W", "W", "W", "W", "W", "W", "W", "W", "P", "W", "Ge", "Ge", "Ge", "Ge", "Ge", "Ge", "Ge", "Ge", "Ge", "In", "In", "In", "In", "In", "In", "P", "P", "P", "P", "P", "P", "Ga", "Ga", "Ga", "Ga", "Ga", "Ga", "P", "P", "P", "P", "P", "P", "In", "In", "In", "In", "In", "In", "P", "P", "P", "P", "P", "P", "Ga", "Ga", "Ga", "Ga", "Ga", "Ga", "P", "P", "P", "P", "P", "P", "In", "In", "In", "In", "In", "In", "P", "P", "P", "P", "P", "P", "Ga", "Ga", "Ga", "Ga", "Ga", "Ga", "P", "P", "P", "P", "P", "P", "In", "In", "In", "In", "In", "In", "P", "P", "P", "P", "P", "P", "Ga", "Ga", "Ga", "Ga", "Ga", "Ga", "P", "P", "P", "P", "P", "P", "Ge", "Ge", "W", "Ge", "Ge", "Ge", "Ge", "Ge", "Ge", "Ge", "Ge", "W", "W", "W", "W", "W", "W", "W", "W", "W", "Ge", "Ge", "Ge", "Ge", "Ge", "Ge", "Ge", "Ge", "Ge", "Ge", "Ge", "Ge", "Ge", "Ge", "Ge", "Ge", "Ge", "Ge", "Ge", "Ge", "W", "W", "W", "W", "W", "Ge", "Ge", "Ge", "Ge", "Ge", "Ge", "Ge", "Ge", "Ge", "Ge", "W", "W", "W", "W", "W"], "cartesian_positions_angstrom": [[-7.363, -10.396, -14.767], [-4.695, -0.815, -14.768], [-7.356, -5.612, -14.754], [-3.362, -3.223, -14.753], [-4.688, -5.614, -14.752], [-4.691, -10.413, -14.745], [-8.693, -3.209, -14.732], [-7.354, -0.812, -14.705], [-3.344, -8.013, -14.67], [-8.698, -8.01, -14.666], [-6.023, -3.191, -14.818], [-2.042, -0.822, -14.769], [-10.025, -10.412, -14.783], [-6.022, -8.021, -14.774], [-2.02, -5.619, -14.776], [-6.043, -10.531, -12.577], [-6.018, -5.594, -12.57], [-5.941, -0.805, -12.527], [-2.044, -3.126, -12.543], [-3.272, -0.795, -12.499], [-10.02, -8.019, -12.394], [-8.676, -5.536, -12.339], [-11.359, -10.464, -12.362], [-3.363, -5.549, -12.345], [-7.309, -3.223, -12.336], [-8.664, -10.464, -12.329], [-4.721, -8.01, -12.275], [-7.32, -8.008, -12.272], [-4.7, -3.232, -12.285], [-0.656, -0.797, -12.265], [-10.02, -6.444, -9.942], [-6.02, -10.183, -9.907], [-10.016, -9.606, -9.939], [-5.968, -1.537, -9.902], [-2.0, -2.431, -9.908], [-6.012, -5.841, -9.893], [-7.988, -1.999, -8.367], [-3.998, -9.996, -8.35], [-8.031, -9.992, -8.34], [-3.985, -1.99, -8.342], [-8.037, -6.008, -8.347], [-3.988, -6.009, -8.343], [-8.001, -8.0, -7.017], [-7.998, -3.994, -7.038], [-4.02, -8.003, -7.019], [-3.996, -3.995, -7.031], [-8.001, -12.0, -7.024], [-0.002, -0.004, -7.038], [-10.012, -8.004, -5.713], [-1.994, -3.997, -5.718], [-6.009, -8.004, -5.706], [-5.999, -4.009, -5.722], [-10.008, -12.009, -5.718], [-6.0, -11.998, -5.718], [-10.005, -10.005, -4.164], [-2.001, -6.003, -4.164], [-6.003, -10.005, -4.164], [-6.003, -6.003, -4.164], [-6.003, -2.001, -4.164], [-2.001, -2.001, -4.164], [-8.004, -10.005, -2.616], [-8.004, -6.003, -2.616], [-4.002, -10.005, -2.616], [-4.002, -6.003, -2.616], [-4.002, -2.001, -2.616], [-8.004, -2.001, -2.616], [-8.004, -8.004, -1.308], [-8.004, -4.002, -1.308], [-4.002, -8.004, -1.308], [-4.002, -4.002, -1.308], [-8.004, -12.006, -1.308], [0.0, 0.0, -1.308], [-10.005, -8.004, 0.0], [-2.001, -4.002, 0.0], [-6.003, -8.004, 0.0], [-6.003, -4.002, 0.0], [-10.005, -12.006, 0.0], [-6.003, -12.006, 0.0], [-10.005, -10.005, 1.549], [-2.001, -6.003, 1.549], [-6.003, -10.005, 1.549], [-6.003, -6.003, 1.549], [-6.003, -2.001, 1.549], [-2.001, -2.001, 1.549], [-8.004, -10.005, 3.098], [-8.004, -6.003, 3.098], [-4.002, -10.005, 3.098], [-4.002, -6.003, 3.098], [-4.002, -2.001, 3.098], [-8.004, -2.001, 3.098], [-8.004, -8.004, 4.406], [-8.004, -4.002, 4.406], [-4.002, -8.004, 4.406], [-4.002, -4.002, 4.406], [-8.004, -12.006, 4.406], [0.0, 0.0, 4.406], [-10.018, -8.022, 5.721], [-2.015, -3.99, 5.72], [-5.996, -8.047, 5.7], [-5.996, -3.964, 5.7], [-10.009, -12.0, 5.747], [-6.007, -12.014, 5.746], [-5.95, -6.006, 7.16], [-10.032, -6.006, 7.246], [-6.009, -1.998, 7.312], [-6.011, -10.012, 7.313], [-2.048, -2.013, 7.318], [-10.052, -9.998, 7.321], [-7.944, -6.006, 8.67], [-4.04, -6.01, 8.793], [-8.03, -9.921, 8.863], [-8.03, -2.093, 8.859], [-4.04, -1.948, 8.928], [-4.042, -10.066, 8.928], [-7.973, -7.861, 10.102], [-7.97, -4.15, 10.103], [-3.98, -7.994, 10.147], [-3.976, -4.025, 10.143], [-8.149, -11.873, 10.212], [-0.145, -0.146, 10.209], [-9.963, -7.717, 11.381], [-1.957, -4.312, 11.373], [-6.138, -11.82, 11.503], [-6.144, -0.191, 11.504], [-5.975, -7.647, 11.542], [-5.969, -4.365, 11.539], [-3.117, -1.325, 13.273], [-11.124, -10.704, 13.269], [-5.792, -6.005, 13.403], [-3.176, -6.015, 13.42], [-7.174, -8.558, 13.446], [-8.412, -6.018, 13.537], [-7.176, -3.479, 13.45], [-4.48, -8.461, 13.599], [-4.476, -3.571, 13.591], [-8.462, -10.834, 13.61], [-0.455, -1.198, 13.604], [-9.802, -8.408, 13.648], [-1.799, -3.623, 13.644], [-5.765, -1.221, 13.666], [-5.767, -10.814, 13.671], [-9.793, -10.836, 15.914], [-1.788, -1.2, 15.909], [-5.801, -8.407, 15.923], [-5.801, -3.626, 15.915], [-9.807, -6.018, 15.836], [-7.086, -6.016, 15.825], [-4.494, -6.018, 15.826], [-4.436, -1.214, 15.874], [-4.438, -10.821, 15.88], [-7.095, -1.212, 15.888], [-7.095, -10.818, 15.893], [-3.109, -8.427, 15.903], [-3.11, -3.612, 15.893], [-8.466, -8.414, 15.9], [-8.467, -3.618, 15.893], [-11.094, -10.82, 18.255], [-3.09, -1.214, 18.249], [-7.093, -3.617, 18.248], [-3.092, -6.019, 18.228], [-7.095, -8.415, 18.265], [-8.48, -10.819, 18.238], [-0.477, -1.213, 18.238], [-4.482, -3.614, 18.238], [-8.488, -6.019, 18.22], [-4.484, -8.418, 18.255], [-5.782, -10.809, 18.254], [-5.78, -1.22, 18.251], [-1.786, -3.623, 18.24], [-5.787, -6.018, 18.225], [-9.79, -8.415, 18.253], [-7.09, -1.217, 20.603], [-3.098, -3.617, 20.603], [-7.099, -6.019, 20.595], [-3.1, -8.416, 20.623], [-7.096, -10.819, 20.609], [-4.474, -1.213, 20.594], [-8.486, -3.616, 20.592], [-4.484, -6.018, 20.597], [-8.483, -8.42, 20.627], [-4.485, -10.82, 20.602], [-1.788, -1.213, 20.565], [-5.788, -3.623, 20.57], [-9.793, -6.015, 20.566], [-5.79, -8.413, 20.593], [-9.788, -10.824, 20.578]]}}], "notes_on_the_results": {"notes": ["along (001) this ordered alloy is a stack of pure planes, and the search tried only three of each face's four endings, so which parent compound's layer meets the contact, and a surplus of up to a plane, may come from that limit or from only a slight preference"]}, "run_times": ["structure search with the learned potential PET-MAD, 4 runs (149 to 186 atoms): 585 to 1,192 s each on 16 vCPUs (AMD EPYC, Intel Xeon).", "r²SCAN relaxation in our DFT code, 2 runs (186 atoms): 375 to 822 s each on 16 vCPUs (AMD EPYC, Intel Xeon).", "r²SCAN single point in our DFT code (186 atoms): 252 s on 60 vCPUs (AMD EPYC).", "r²SCAN single point in our DFT code (186 atoms): 170 s on 60 vCPUs (AMD EPYC)."]}